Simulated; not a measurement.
{"material": "amorphous La₂Hf₂O₇", "defect": "Ta in place of Hf", "method": "These results are calculated by density functional theory, in the hybrid HSE06 unless a key names another functional. The film is modelled by 6 periodic cells, with no surface, which were chosen from 8 for a low energy and a wide gap. First the learned potential PET-MAD-S 1.6 quenched them from the melt at about 80 K/ps, with springs to keep hot anions from pairing. r²SCAN then aged each by keeping whichever of over 100 local disturbances lowered it, and r²SCAN+rVV10 relaxed it to zero stress. Plain r²SCAN then relaxed its atoms once more. Each site is a random Hf atom of a cell. The film only relaxes about the defect, and isn't melted or annealed with it, so an impurity that was there during growth may be bonded otherwise. Our plane-wave PAW DFT code relaxed each charge at fixed volume and spin, first in r²SCAN (500 eV) from distorted starts and from the neighbouring charges' structures, and then in HSE06 (450 eV) from the best of those, at Γ. Spin–orbit coupling and zero-point motion are left out. Charged cells have Kumagai and Oba's correction, and vertical levels that of Gake et al., both in our own code, with the film's dielectric constants from perturbation theory in r²SCAN, at Γ in one to three of its cells.", "known_error": "In our tests, mostly on vacancies, H and main-group guests in oxides and nitrides, a site's thermodynamic level in HSE06 moved by 0.05 eV in VASP at the same structures (root mean square), by 0.2 in a cell four times as large, and by 0.2 with 60% more starts, which moved a mean of six sites by 0.1. Most hardly moved, and a few by 1 eV or more. Those starts moved HSE06's vertical levels by 0.4 eV, and formation energies in both HSE06 and r²SCAN by 0.2, apart from two sites in Si₃N₄. Where we compared them, HSE06's gaps of such cells lay from about 1.5 eV under measured ones (SiO₂ and AlN) to about 1 over (Nb₂O₅), so whether a level near an edge is in a real film's gap isn't settled.", "check_against_measurements": "In HSE06, eleven vertical levels in amorphous oxides were 0.9 eV from measured absorption, photoemission and detrapping energies (root mean square), which misses our bar of 0.6, though an absorption also has the attraction that these leave out. The error in a change was 1.2 eV, against 2.1 for predicting none. HSE06's thermodynamic levels in two silicate glasses failed against redox potentials in melts: under 80% of pairs were in order, and changes were worse than predicting none. A melt compensates each charge and these cells don't, and the errors follow the defect's charge, by about 1 eV for each unit.", "definitions": "A level is the Fermi level at which two relaxed charges are equal in energy, whatever barrier lies between them. A vertical level keeps the atoms of its first charge, and has no attraction between electron and hole. Each method's edges are its own highest filled and lowest empty levels of the same cell with nothing added. They can be tail states, and they and the film's own traps can lie on the miscoordinated atoms that a fast quench leaves. U is the level at which a charge gains an electron less that at which it loses one. It is given only at sites where every carrier is on or beside the defect, and the spin on the Ta changes in both steps with no bond between anions made or broken, so its mean needn't be the difference of the mean levels. A carrier counts as spread if under about half of it lies in a sphere of 15 atoms' volume. So small a cell can't hold a shallow, hydrogen-like state. A state with no unpaired electron is spin-restricted. Each method has its own state of each charge, which is the lowest that it found, except that one with a spread carrier has to be 0.7 eV lower to count, and one with a carrier trapped elsewhere 0.5 eV. Charges that weren't tried can be lower, as the film itself can trap further carriers. A bond is any contact within 0.45 Å of the covalent radii's sum that no third atom bridges at over 80°. Formation energies have the Fermi level at the method's own valence edge, and exchange atoms with bcc Ta and hcp Hf. They leave out what the glass itself gained, where undoing the defect shows a gain. If the Ta held all the change, its formal valence would be the charge plus 4. An atom's spin or share is that in its Voronoi cell.", "charges_tried": ["+1", "0", "−1"], "site": "2 of 6", "place_angstrom": [3.91, 6.33, 3.32], "bonds_of_the_Hf_that_was_there_in_r2scan": "O at 2.06, O at 2.07, O at 2.12, O at 2.16, O at 2.19, O at 2.24, O at 2.26 Å", "the_host_cells_atoms_by_number_of_bonds_in_r2scan": {"Hf": {"5": 1, "6": 17, "7": 2}, "La": {"6": 1, "7": 10, "8": 9}, "O": {"3": 13, "4": 55, "5": 2}}, "structure_before_relaxing_made_from_the_r2scan_host": {"lattice_angstrom": [[11.857, -0.414, -0.099], [-0.416, 11.596, -0.217], [-0.102, -0.222, 11.508]], "positions_angstrom": {"Hf1": [1.47, 8.93, 4.31], "Hf2": [7.55, 11.41, 9.26], "Hf3": [2.29, 0.39, 5.08], "Hf4": [8.25, 9.56, 6.83], "Hf5": [4.91, 8.23, 5.99], "Hf6": [11.11, 3.63, 7.07], "Hf7": [2.68, 2.45, 7.59], "Hf8": [8.72, 3.78, 10.34], "Hf9": [5.84, 8.78, 2.05], "Hf10": [2.47, 0.66, 10.66], "Hf11": [2.04, 5.89, 6.21], "Hf12": [1.35, 3.38, 4.1], "Hf13": [3.97, 5.89, 11.33], "Hf14": [1.48, 6.65, 9.42], "Hf15": [10.89, 9.5, 9.53], "Hf16": [10.26, 7.0, 11.41], "Hf17": [7.69, -0.51, 4.3], "Hf18": [4.22, 3.43, 1.7], "Hf19": [9.77, 8.72, 3.21], "La20": [5.21, -0.06, 6.84], "La21": [10.74, 7.18, 7.08], "La22": [10.96, 1.38, 10.07], "La23": [7.7, 6.03, 5.31], "La24": [7.95, 2.4, 7.23], "La25": [4.32, 0.1, 2.28], "La26": [1.73, 8.95, 0.97], "La27": [7.31, 5.66, 1.47], "La28": [10.96, 5.64, 3.89], "La29": [11.07, 0.12, 6.3], "La30": [4.85, 9.31, 10.22], "La31": [5.19, 2.8, 4.82], "La32": [0.51, 0.69, 2.02], "La33": [8.5, 10.74, 0.86], "La34": [9.25, 2.46, 13.62], "La35": [2.11, 9.68, 7.72], "La36": [7.42, 7.18, 9.24], "La37": [0.96, 4.46, 0.63], "La38": [5.74, 2.06, 10.44], "La39": [5.1, 4.9, 7.87], "O40": [9.47, 7.31, 1.72], "O41": [0.18, 6.56, 11.34], "O42": [2.83, 4.45, 7.37], "O43": [2.36, 5.15, 4.14], "O44": [7.68, 3.36, 12.08], "O45": [3.18, 9.29, 5.47], "O46": [6.01, 6.85, 7.01], "O47": [8.44, 7.58, 7.09], "O48": [0.46, 4.56, 5.57], "O49": [6.06, 12.42, 8.31], "O50": [9.37, 10.76, 10.06], "O51": [0.77, 7.41, 5.57], "O52": [10.29, 9.56, 7.52], "O53": [0.75, -0.14, 9.64], "O54": [4.74, 2.51, 7.17], "O55": [2.75, 0.4, 7.08], "O56": [2.85, 7.63, 10.77], "O57": [10.05, 2.2, 6.11], "O58": [8.96, -0.02, 7.62], "O59": [8.43, 0.64, 2.88], "O60": [0.64, 10.4, 5.58], "O61": [9.88, 5.11, 6.14], "O62": [6.47, 9.71, 5.75], "O63": [8.68, 4.9, 3.2], "O64": [0.57, 1.38, 4.38], "O65": [9.73, 7.69, 9.58], "O66": [5.12, 4.34, 0.11], "O67": [0.5, 8.48, 9.04], "O68": [8.51, 1.71, 10.03], "O69": [-0.65, 9.48, 0.07], "O70": [7.18, 9.48, 8.64], "O71": [-0.2, 3.97, 2.82], "O72": [-0.09, 8.36, 3.09], "O73": [9.03, 10.28, 4.98], "O74": [2.38, 5.06, 10.33], "O75": [3.85, 6.52, 5.47], "O76": [6.32, 11.29, 10.86], "O77": [8.59, 5.75, 10.93], "O78": [9.68, 7.43, 4.75], "O79": [12.14, 5.31, 7.94], "O80": [10.36, 10.38, 2.35], "O81": [3.57, -0.82, 9.81], "O82": [5.65, 10.54, 3.06], "O83": [0.52, 2.46, 7.78], "O84": [4.5, 9.31, 7.7], "O85": [6.87, 8.73, 0.28], "O86": [2.62, 2.49, 5.44], "O87": [9.87, 3.48, 8.65], "O88": [2.58, 7.15, 7.83], "O89": [4.27, 9.59, 1.01], "O90": [10.33, 0.79, 12.39], "O91": [1.82, 11.26, 0.56], "O92": [6.94, 0.99, 5.46], "O93": [1.8, 10.71, 3.19], "O94": [10.45, 3.43, 11.41], "O95": [7.0, 3.92, 9.13], "O96": [7.82, 9.27, 2.79], "O97": [5.08, 6.91, 1.48], "O98": [4.06, 1.74, 0.41], "O99": [5.15, 4.68, 3.15], "O100": [6.73, 4.14, 6.11], "O101": [5.57, 7.63, 3.92], "O102": [2.45, 2.71, 2.51], "O103": [5.44, 2.16, 2.59], "O104": [2.64, 7.91, 2.95], "O105": [3.31, 2.07, 9.43], "O106": [3.05, 5.3, 1.53], "O107": [5.27, 6.45, 9.89], "O108": [12.99, 1.82, -0.18], "O109": [3.8, 12.15, 4.46], "Ta110": [3.91, 6.33, 3.32]}}, "gap_in_hse06_ev": 5.18, "gap_in_r2scan_ev": 4.05, "levels": [{"charges": "+1/0", "above_valence_edge_in_hse06_ev": 4.7, "below_conduction_edge_in_hse06_ev": 0.49, "above_valence_edge_in_r2scan_ev": 3.89}, {"charges": "0/−1", "above_valence_edge_in_hse06_ev": 4.17, "below_conduction_edge_in_hse06_ev": 1.02, "above_valence_edge_in_r2scan_ev": 3.39, "notes_on_hse06": ["Here a carrier lies mainly on the film's atoms beyond the defect's first neighbours at charge −1, in a trap that the film has anyway or that the defect made."]}, {"charges": "+1/−1", "above_valence_edge_in_hse06_ev": 4.43, "below_conduction_edge_in_hse06_ev": 0.75, "above_valence_edge_in_r2scan_ev": 3.64, "notes_on_hse06": ["Here a carrier lies mainly on the film's atoms beyond the defect's first neighbours at charge −1, in a trap that the film has anyway or that the defect made."]}], "vertical_levels": [{"from_charge": "0", "to_charge": "+1", "above_valence_edge_in_hse06_ev": 3.42, "below_conduction_edge_in_hse06_ev": 1.76}], "states_in_hse06": [{"charge": "+1", "unpaired_electrons": 0, "lowest_of_the_charges_tried_at_fermi_levels": "below 4.43 eV", "formation_energy_in_r2scan_ev": -0.56, "correction_included_in_hse06_ev": 0.0, "bonds_of_the_added_Ta": "O at 1.96, O at 1.97, O at 2.05, O at 2.05, O at 2.09, O at 2.17, O at 2.20 Å", "unpaired_electrons_tried_in_either_method": [0], "starts": {"HSE06": 1, "r²SCAN": 7}, "largest_force_ev_per_angstrom": 0.022, "relaxed_positions_of_atoms_that_moved_over_0.15_angstrom": {"O99": [5.01, 4.73, 3.24]}}, {"charge": "0", "unpaired_electrons": 1, "carriers": "on or beside the defect", "formation_energy_in_r2scan_ev": 3.33, "bonds_of_the_added_Ta": "O at 2.05, O at 2.07, O at 2.08, O at 2.09, O at 2.17, O at 2.19, O at 2.23 Å", "atoms_with_most_spin": [{"atom": "Ta110", "spin": 0.63}], "other_minima": [{"uncorrected_energy_over_this_in_hse06_ev": -0.41, "unpaired_electrons": 1, "carriers": "some trapped elsewhere in the film"}], "unpaired_electrons_tried_in_either_method": [1], "starts": {"HSE06": 2, "r²SCAN": 9}, "largest_force_ev_per_angstrom": 0.037, "relaxed_positions_of_atoms_that_moved_over_0.15_angstrom": {"Hf1": [1.58, 8.78, 4.39], "Hf5": [4.78, 8.35, 5.91], "La27": [7.22, 5.52, 1.51], "La36": [7.41, 7.25, 9.44], "O42": [2.94, 4.5, 7.27], "O43": [2.62, 5.04, 4.24], "O45": [3.16, 9.77, 5.45], "O46": [5.67, 6.75, 6.67], "O47": [8.26, 7.49, 7.18], "O51": [0.6, 7.38, 5.62], "O75": [3.19, 7.24, 5.15], "O78": [9.54, 7.44, 4.8], "O101": [5.42, 7.65, 3.84], "O104": [2.58, 7.86, 2.81]}}, {"charge": "−1", "unpaired_electrons": 0, "carriers": "some trapped elsewhere in the film", "lowest_of_the_charges_tried_at_fermi_levels": "above 4.43 eV", "formation_energy_in_r2scan_ev": 6.72, "correction_included_in_hse06_ev": 0.19, "bonds_of_the_added_Ta": "O at 1.96, O at 1.96, O at 2.03, O at 2.06, O at 2.10, O at 2.18, O at 2.20 Å", "trapped_pairs": [{"what": "a pair of electrons", "mainly_on": [{"atom": "La28", "share": 0.21, "from_the_added_atom_angstrom": 4.7, "bonds": "O at 2.40, O at 2.50, O at 2.56, O at 2.60, O at 2.77, O at 2.78, O at 2.80 Å"}, {"atom": "Hf16", "share": 0.2, "from_the_added_atom_angstrom": 6.3, "bonds": "O at 2.02, O at 2.04, O at 2.07, O at 2.14, O at 2.16 Å"}, {"atom": "La37", "share": 0.16, "from_the_added_atom_angstrom": 4.5, "bonds": "O at 2.35, O at 2.39, O at 2.52, O at 2.53, O at 2.58, O at 2.59 Å"}]}], "other_minima": [{"uncorrected_energy_over_this_in_hse06_ev": 0.29, "unpaired_electrons": 2}, {"uncorrected_energy_over_this_in_hse06_ev": 0.9, "unpaired_electrons": 0, "carriers": "on or beside the defect"}, {"uncorrected_energy_over_this_in_hse06_ev": 0.99, "unpaired_electrons": 2, "carriers": "on or beside the defect"}], "unpaired_electrons_tried_in_either_method": [0, 2], "starts": {"HSE06": 5, "r²SCAN": 19}, "largest_force_ev_per_angstrom": 0.04, "relaxed_positions_of_atoms_that_moved_over_0.15_angstrom": {"Hf16": [10.35, 6.84, 11.48], "La23": [7.83, 5.92, 5.36], "La28": [11.06, 5.81, 3.45], "La37": [0.82, 4.66, 0.52], "O41": [-0.02, 6.25, 10.65], "O61": [9.67, 5.04, 6.5], "O67": [0.5, 8.47, 8.87], "O69": [-0.46, 9.29, 0.0], "O71": [-0.19, 3.83, 2.75], "O72": [-0.07, 8.59, 3.13], "O75": [3.8, 6.55, 5.33], "O79": [12.28, 5.3, 7.71], "O87": [9.96, 3.32, 8.72], "O99": [5.0, 4.75, 3.21], "O101": [5.43, 7.63, 3.88]}}]}